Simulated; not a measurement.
{"formula": "ZnGa2S4", "space_group": "I-42m", "property": "relaxed structure and formation energy", "method": {"name": "r²SCAN", "program": "dft", "known_error": "On compounds other than oxides and halides in our tests, it missed measured formation enthalpies by 0.06 eV per atom and volumes by 1.6% on average. Its competing phases and elements may have used any of our builds. Put on one zero, their energies agreed within 0.13 meV per atom in nine of ten, but about one magnetic run in fifty ended in another state."}, "notes": ["A learned potential took the relaxation's first steps, and DFT finished it. No distortion of lower symmetry was looked for, except any that an order of spins or orbitals brings, so the crystal may be unstable against one.", "The hull is built from a list of measured and predicted phases of these elements, in the same method. Most of those were relaxed by a learned potential and then loosely by DFT, which in a few left the potential's cell as it was.", "The formation energy is relative to hcp Zn, α-Ga and orthorhombic S₈.", "The relaxed crystal is itself among the listed phases, one from the Materials Project.", "The gap in r²SCAN is typically 20 to 30% too narrow, by our tests."], "structure": {"cell": {"a": 5.192, "c": 10.801}, "sites": [["Zn", "2a", 0, 0, 0], ["Ga", "4d", 0, 0.5, 0.25], ["S", "8i", 0.2392, 0.2392, 0.377]], "relaxed_in": "r²SCAN", "before_relaxation": {"source": "a calculated one from the Alexandria database", "space_group": "I-42m", "cell": {"a": 5.237, "c": 10.906}, "sites": [["Zn", "2a", 0, 0, 0], ["Ga", "4d", 0, 0.5, 0.25], ["S", "8i", 0.238, 0.238, 0.3773]]}}, "values": {"formation_energy_eV_per_atom": -0.883, "energy_above_hull_meV_per_atom": 9, "cohesive_energy_eV_per_atom": 3.59, "band_gap_eV": 2.49, "gap_is_direct": true, "least_direct_gap_eV": 2.49, "density_g_per_cm3": 3.8, "volume_Å3_per_atom": 20.8, "magnetic_order": "none", "dimensions_of_bonding": 3, "is_polar": false, "nearest_neighbours_Å": {"Ga–S": 2.29, "Zn–S": 2.33}, "neighbours": {"Zn": "4 S at 2.33 Å [ZnS₄ tetrahedron]", "Ga": "4 S at 2.29 Å [GaS₄ tetrahedron]", "S": "2 Ga at 2.29 Å and 1 Zn at 2.33 Å"}, "shortest_distances_of_other_pairs_Å": {"Ga–Ga": 3.67, "Zn–Ga": 3.75}, "lowest_mixture_of_other_formulas": [{"formula": "Ga2S3", "space_group": "Cc", "share_of_atoms": 0.714, "formation_energy_eV_per_atom": -0.813, "structure_is_from": "the Materials Project"}, {"formula": "ZnS", "space_group": "F-43m", "share_of_atoms": 0.286, "formation_energy_eV_per_atom": -0.982, "structure_is_from": "the Materials Project"}], "energy_above_that_mixture_meV_per_atom": -22}, "measured": ["Measured on ZnGa2S4 (thiogallate, I-4): density 3.8 g/cm³.", "Measured on ZnGa2S4 (defect chalcopyrite, I-4): density 3.8 g/cm³ (structure assignment uncertain).", "Measured on ZnGa2S4 (phase not stated): density 3.8 g/cm³ (defect chalcopyrite structure uncertain)."], "notes_on_the_results": {"notes": ["Through its 4 S, Zn shares corners with 8 Ga. Through its 4 S, Ga shares corners with 4 Zn and 4 Ga (Ga–S–Ga 106°).", "The crystal lies 9 meV per atom above another structure of this formula, one from the Materials Project in space group I-4. That structure has a formation energy of −0.891 eV per atom and 20.9 Å³ per atom, and is listed with 7 atoms in its primitive cell. On its own mesh of k-points, that structure's gap is 2.9 eV in r²SCAN. The Materials Project or the COD lists a sample in that space group.", "No moments survive from a start with parallel spins.", "The band gap is direct, at Γ."]}, "run_times": {"relaxation_and_ground_state": ["The learned potential PET-MAD, first guess at the structure, which DFT may not use (7 atoms): 15 s on 4 vCPUs (AMD EPYC).", "r²SCAN single point, 2 runs (7 atoms): 8 s (75 k-points, spin-polarised) and 9 s (245 k-points) on 4 vCPUs (AMD EPYC).", "r²SCAN relaxation (7 atoms, 75 k-points, 4 steps): 9 s on 4 vCPUs (AMD EPYC).", "r²SCAN single point with band energies, 2 runs (7 atoms, 75 k-points): 7 s (bands at 13 k-points) and 11 s (bands at 55 k-points) on 4 vCPUs (AMD EPYC).", "Together these used 3.9 vCPU-minutes."]}}